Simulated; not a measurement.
{"formula": "Mg4P6N12Se", "space_group": "I-43m", "property": "surface energy and band edges", "of": {"face": "(1 0 0)", "termination": "half a plane of P, with 2 Mg at 0.61 Å beneath it as cut"}, "method": {"name": "r²SCAN on a slab, with HSE06 for the band edges that are marked so", "program": "dft", "known_error": "In our tests on ten faces, ionisation energies were on average 0.4 eV off in HSE06 and 0.8 in r²SCAN, and up to 1.1 and 1.7 too low (MgO), and seven faces' affinities 0.3 and 0.4 eV off on average, and up to 0.9 and 1.2; the surface energy is untested."}, "notes": ["The band edges are the crystal's own, and leave out the face's states in the gap.", "The cut leaves half of one plane on each side, and a face that ends in a whole plane can have very different values.", "The cut breaks 5.8 Mg–N (2.06 Å) and 5.8 P–N (1.63 Å) bonds per nm², for the two new faces together.", "The slab is bare and stoichiometric. A learned potential (PET-OMat) chose its cut and starting positions, from which r²SCAN relaxed it, with its middle held. A reconstruction may have been missed.", "The remaining notes are on the crystal's structure and ground state.", "The gap in r²SCAN is typically 20 to 30% too narrow, by our tests."], "caution": "Some of these results are doubtful; see the notes after them.", "structure": {"cell": {"a": 8.331}, "sites": [["Mg", "8c", 0.177, 0.177, 0.177], ["P", "12d", 0.25, 0.5, 0], ["N", "24g", 0.1436, 0.1436, 0.4202], ["Se", "2a", 0, 0, 0]], "relaxed_in": "r²SCAN", "starting_structure": "a guess, made by putting other elements into another crystal's structure, and relaxing or resizing it with learned potentials", "slab": {"atoms": 115, "thickness_A": 20.8, "surface_cell": {"a": 8.33, "b": 8.33, "gamma": 90.0}}}, "values": {"surface_energy_J_per_m2": 2.05, "ionisation_energy_eV": 6.35, "electron_affinity_eV": 0.79, "ionisation_energy_hse06_eV": 6.83, "electron_affinity_hse06_eV": 0.53, "gap_at_face_eV": 1.22, "filled_surface_states_above_valence_top_eV": 1.35, "empty_surface_states_below_conduction_bottom_eV": 2.99, "tensile_surface_stress_averaged_over_directions_N_per_m": 3.0, "outer_atoms_move_out_from_slab_middle_A": {"P": 0.13}}, "ground_state": {"method": "r²SCAN", "program": "dft", "energy_above_hull_meV_per_atom": 0, "magnetic_order": "none"}, "notes_on_the_results": {"notes": ["Relaxing forms new N–N bonds of 1.51 Å.", "The face's states suggest that broken P–N bonds are left dangling, and a face that rebonds can have a far lower energy and other band edges."]}, "run_times": {"this_property": ["The learned potential PET-OMat, first guess at the structure, which DFT may not use (23 atoms): 10 s on 4 vCPUs (AMD EPYC).", "The learned potential PET-OMat, screening and relaxations of candidate slabs, 4 runs: from 2.0 min (at most 128 atoms, 1 face) to 7.6 min (at most 128 atoms, 6 faces) on 16 vCPUs, summing to 19 min.", "r²SCAN single point, 20 runs: from 18 s (69 atoms, 9 k-points, cell with vacuum) to 7.9 min (138 atoms, 40 k-points, cell with vacuum) on 16 vCPUs, summing to 34 min.", "r²SCAN single point, 4 runs: from 12 s (23 atoms, 54 k-points) to 42 s (69 atoms, 4 k-points, cell with vacuum) on 4 vCPUs (Intel Xeon), summing to 89 s.", "r²SCAN relaxation in a fixed cell, 7 runs (cell with vacuum): from 20 s (69 atoms, 4 k-points, 6 steps) to 6.9 min (138 atoms, 20 k-points, 8 steps) on 16 vCPUs, summing to 15 min.", "r²SCAN single point with band energies, 2 runs (cell with vacuum): 79 s (115 atoms, 9 k-points, bands at 16 k-points) and 2.3 min (138 atoms, 6 k-points, bands at 14 k-points) on 16 vCPUs (AMD EPYC).", "r²SCAN single point with band energies (23 atoms, 3×3×3 k-mesh, bands at 1 k-point): 8 s on 4 vCPUs (Intel Xeon).", "HSE06 single point with band energies (23 atoms, 3×3×3 k-mesh, bands at 2 k-points): 20 s on 16 vCPUs (AMD EPYC).", "HSE06 single point, 3 runs (cell with vacuum): from 78 s (69 atoms, 4 k-points) to 5.0 min (92 atoms, 6 k-points) on 16 vCPUs, summing to 8.7 min.", "Together these used 21 vCPU-hours.", "These runs were for 6 cuts of its faces together."]}}